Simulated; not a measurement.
{"formula": "CaLa3Fe", "space_group": "Pm-3m", "property": "magnetocrystalline anisotropy and orbital moments", "method": {"name": "r²SCAN with spin–orbit coupling, by second variation with a local stand-in for r²SCAN's exchange–correlation kernel in the spins' response", "program": "dft", "known_error": "We haven't tested its orbital moments against measurements."}, "notes": ["In the calculated order, spins are opposed in all of the Fe–Fe pairs at 5.58 Å and in none at 7.89 Å. The real crystal's pattern can be another.", "Orbital moments are means over a site's atoms, within atomic spheres, in second variation, and positive where parallel to the atom's spin.", "The finest k-mesh has 125 points, with 190 empty bands and a smearing of 0.1 eV.", "The remaining notes are on the crystal's structure and ground state.", "r²SCAN puts the magnetic metals Cr, Fe and Co too low in energy beside many of their compounds, so one that has been made can seem unstable, most of all where that element is among its competing phases.", "r²SCAN can give a metal moments that are too large, or that the real one lacks, and can choose the wrong order."], "structure": {"cell": {"a": 5.58}, "sites": [["Ca", "1a", 0, 0, 0], ["La", "3c", 0, 0.5, 0.5], ["Fe", "1b", 0.5, 0.5, 0.5]], "relaxed_in": "r²SCAN", "starting_structure": "a calculated one from the Alexandria database"}, "values": {"anisotropy_constant_MJ_per_m3": null, "orbital_moments_μB": {"spins along a": {"Fe": 0.032}}}, "ground_state": {"method": "r²SCAN", "program": "dft", "energy_above_hull_meV_per_atom": 162, "magnetic_order": "antiferromagnetic"}, "notes_on_the_results": {"notes": ["Spin–orbit coupling is added to the collinear state by second variation. In r²SCAN the spin moments within atomic spheres are Fe ±1.49 μB.", "The crystal and its order are cubic, so to second order in the coupling no direction is favoured. The fourth-order constant that is left isn't calculated. In a metal it is usually some hundredths of a MJ/m³, but can be much more where an atom has a large orbital moment."]}, "run_times": {"this_property": ["r²SCAN single point with force-theorem magnetic anisotropy (10 atoms, 5×5×5 k-mesh, spin-polarised): 61 s on 4 vCPUs (AMD EPYC)."]}}